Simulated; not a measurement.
{"material": "amorphous SiO₂/largely crystalline HfO₂ with an oxide layer of Pm", "family": "dipole layers between amorphous silica and largely crystalline hafnia", "design": {"dopant": "Pm", "codopant": null, "share": 50}, "added_cations_1e14_per_cm2": {"Pm": 7.26}, "method": "Learned potentials made this structure. NEP89 quenched the two films, and PET-MAD relaxed them, and then, with every mass set to 25 u, melted the middle of the stack at 5000 K, held it at 3200 K for 4.5 ps, cooled it to 1400 K in 9 ps and then to 100 K, and relaxed it. r²SCAN in our DFT code at 500 eV (PAW, Γ point, dipole correction) then relaxed it for up to 12 steps, towards 0.12 eV/Å. Atoms tagged 0 stayed where the potentials put them, and those tagged 2 moved as one body. The undoped stacks' and crystalline oxides' values were calculated beforehand in our DFT code, with the same PAW files. A threshold shift is the vacuum step of a blank, which is the same stack with a layer of HfO₂, less this stack's. The learned potential is poor for open 4f shells, so it melted La in place of Pm, and only the DFT relaxation tells the two apart. There Pm is trivalent, with its 4f electrons held in the core, so their levels are left out of the gap.", "check_against_measurements": "This method missed its check: for six elements, differences between mean shifts were 0.32 V off, where 0.25 was allowed and predicting no change gives 0.44. That supports a large change's direction, and not its size. The other quantities are unchecked. No measured shift was compared for Pm.", "limits": "There is no silicon channel, gate metal or fixed charge, and the layer was put at the interface by hand. The potentials have no explicit long-range electrostatics. PET-MAD's energies favour large dipoles more than r²SCAN's do, so it probably exaggerates differences between layers. The slab's free faces can set its gap. The melt's height is fixed by an assumed volume for each oxide, which the added thickness mostly repeats.", "note": "This is one small glass. Its step scatters from glass to glass by 0.6 to 1.2 V, depending on the layer, so only the mean of many is a prediction. A state's shares are as our DFT code divides it among the atoms, and another division would give other shares.", "caution": "Some of these results are doubtful; see the notes after them.", "zero_of_the_shifts": "The blank only adds HfO₂ to HfO₂, which should shift nothing, yet its vacuum step lies 0.26 ± 0.05 V from that of the stack with no layer, for an unknown cause. So the zero of these shifts is unsure by about that much, and those from the blank were mostly more negative than the measured ones.", "threshold_shift_of_all_cells_V": {"mean": -0.532, "standard_error": 0.08, "cells": 127, "mean_from_the_stack_with_no_layer": -0.267}, "r2SCAN": {"vacuum_step_hafnia_less_silica_eV": -0.247, "slab_gap_eV": 3.926, "highest_filled_state_shares": {"O": 0.93, "Si": 0.0, "Hf": 0.06, "Pm": 0.01}, "lowest_empty_state_shares": {"O": 0.67, "Si": 0.13, "Hf": 0.04, "Pm": 0.15}, "threshold_shift_V": -1.246, "largest_force_left_eV_per_angstrom": 0.113, "dopants": {"Pm": {"effective_coordination_number": 5.51, "oxygen_bond_angstrom": 2.369, "share_of_its_oxygens_on_Si": 0.24, "share_of_its_oxygens_on_Hf": 0.76}}, "Si_O_Si_bridges": 44, "oxygens_on_one_Si": 8, "O_O_bonds": 0}, "HSE06_on_that_structure": {"vacuum_step_hafnia_less_silica_eV": -0.304, "slab_gap_eV": 4.9}, "structure_from_the_learned_potentials": {"cell_angstrom": [10.5, 10.5, 30.0], "elements": "O Si Si O O Si Si O O Si O O Si O O O O O Si O O O O O O O O O Si O O Si O O O Si Si O O O Si O O O Si O O Si O O Si Si Si O Si O O O O Si O O Si Si Si O Si Si O O O O Hf Hf O Hf Hf O O O Hf Hf O O O O O O O O O O Hf O O O Hf Hf Hf O O O O O O Hf O Hf O O O O O O O O O Hf Hf Hf O O O Hf O O O Hf O O Hf Hf Hf O O Hf O O Hf O O Hf O Hf O O Pm O O Pm Pm Pm Pm O O O Pm O O Pm O O Pm O", "tags": "10001011111010010011000010101010111011110000100001011100011010100010011012111211221212221212222112122111222112121122222121111112121121222211112211111111111111111111", "positions_angstrom": [[10.267, 0.116, 10.18], [2.773, 7.508, 6.358], [5.548, 6.995, 7.162], [3.584, 1.217, 8.103], [2.243, 2.346, 10.173], [3.217, 6.475, 8.868], [10.082, 5.121, 10.917], [3.827, 1.406, 13.131], [3.741, 0.25, 10.679], [4.488, 0.332, 12.142], [7.599, 2.566, 9.588], [2.497, 7.604, 7.957], [3.15, 8.615, 13.659], [8.548, 8.969, 6.2], [0.393, 4.509, 6.936], [4.883, 3.621, 14.033], [6.854, 7.806, 7.674], [10.115, 5.268, 9.299], [3.583, 1.548, 9.695], [2.441, 3.498, 12.597], [9.142, 8.653, 8.77], [6.147, 5.694, 6.4], [2.276, 0.732, 5.97], [8.913, 0.657, 7.737], [0.159, 3.64, 11.229], [10.33, 0.14, 5.592], [0.807, 1.424, 12.234], [8.212, 4.478, 7.644], [10.194, 0.34, 11.794], [4.796, 1.503, 5.82], [8.655, 5.34, 11.578], [2.027, 4.667, 6.89], [3.02, 6.746, 10.418], [8.649, 0.794, 12.109], [4.897, 2.372, 10.106], [0.05, 9.358, 9.19], [6.11, 3.342, 9.691], [4.294, 9.381, 12.8], [7.72, 7.18, 16.239], [2.313, 7.749, 12.581], [6.69, 4.342, 7.101], [7.545, 0.778, 5.476], [4.416, 7.71, 6.206], [2.776, 3.269, 6.48], [7.39, 10.379, 11.522], [5.593, 3.934, 8.243], [2.401, 5.958, 5.922], [9.656, 5.201, 7.752], [9.346, 6.672, 7.141], [7.381, 8.85, 11.91], [8.824, 0.057, 6.205], [1.455, 2.749, 11.545], [1.681, 7.336, 11.168], [0.961, 8.369, 10.135], [1.202, 10.078, 6.298], [2.55, 5.073, 8.378], [4.798, 6.534, 8.522], [0.645, 6.174, 11.511], [6.257, 4.438, 10.815], [6.364, 1.635, 6.233], [10.256, 10.315, 15.162], [6.475, 1.238, 7.816], [0.351, 9.184, 14.173], [3.366, 1.736, 6.587], [7.773, 1.135, 8.799], [0.888, 9.844, 7.888], [3.461, 2.897, 13.73], [8.456, 7.984, 7.466], [6.737, 3.186, 5.988], [6.479, 2.145, 20.527], [7.468, 10.499, 9.892], [1.851, 8.677, 5.704], [6.197, 0.764, 19.144], [4.58, 2.131, 24.098], [6.321, 9.986, 20.877], [10.008, 0.534, 19.137], [9.912, 5.645, 18.696], [2.829, 0.982, 24.522], [4.571, 1.978, 18.813], [9.82, 4.579, 20.806], [2.826, 10.048, 22.994], [6.332, 10.047, 22.993], [1.963, 9.509, 14.326], [4.579, 3.384, 22.516], [6.336, 4.637, 20.828], [6.332, 8.674, 24.463], [9.83, 8.673, 24.474], [8.09, 8.636, 22.511], [0.185, 6.745, 17.171], [2.827, 6.235, 24.523], [5.027, 9.631, 18.603], [4.58, 0.659, 22.707], [9.827, 4.793, 22.999], [8.079, 5.912, 22.703], [6.33, 0.982, 24.521], [8.518, 7.051, 19.301], [7.941, 8.617, 20.352], [4.579, 7.381, 24.095], [4.671, 3.428, 20.256], [1.071, 8.635, 22.511], [8.082, 3.386, 22.514], [1.012, 4.341, 18.695], [2.773, 2.682, 15.188], [0.806, 9.592, 18.602], [1.078, 0.662, 22.706], [2.826, 4.795, 23.001], [4.578, 5.909, 22.708], [0.964, 3.222, 20.319], [10.327, 7.698, 14.473], [6.331, 3.423, 24.469], [0.74, 6.791, 19.776], [8.081, 0.662, 22.703], [9.654, 4.593, 16.727], [9.544, 2.018, 20.431], [1.078, 3.384, 22.519], [2.825, 8.674, 24.463], [6.329, 6.234, 24.522], [8.081, 2.129, 24.096], [6.329, 4.796, 22.998], [8.039, 3.416, 16.551], [4.58, 8.634, 22.511], [5.878, 10.135, 15.866], [3.124, 7.637, 19.667], [4.468, 9.101, 16.659], [7.002, 1.724, 17.586], [2.793, 4.021, 20.844], [6.16, 7.53, 20.318], [8.081, 7.381, 24.094], [6.23, 4.263, 16.621], [9.825, 3.421, 24.472], [9.385, 6.351, 15.653], [1.27, 8.608, 20.259], [1.076, 7.382, 24.095], [1.243, 1.66, 19.131], [9.826, 6.23, 24.523], [9.829, 10.043, 22.996], [9.829, 0.978, 24.524], [1.077, 5.91, 22.707], [4.555, 8.759, 20.396], [8.142, 4.833, 14.755], [3.311, 0.182, 16.636], [8.065, 3.402, 20.467], [2.829, 3.424, 24.474], [1.078, 2.128, 24.101], [8.042, 10.049, 18.849], [4.701, 7.124, 17.221], [2.581, 6.03, 18.195], [8.146, 4.274, 18.66], [2.851, 9.84, 20.929], [6.378, 6.017, 18.585], [6.796, 6.776, 11.118], [7.227, 3.683, 12.999], [5.019, 2.091, 16.258], [4.432, 4.776, 18.845], [3.921, 7.922, 14.886], [7.544, 2.122, 15.058], [1.365, 1.216, 16.508], [9.847, 9.598, 20.808], [6.254, 5.994, 12.997], [8.132, 10.471, 16.132], [10.475, 9.488, 12.605], [6.072, 0.697, 12.05], [5.817, 6.12, 15.144], [9.614, 1.397, 17.324]]}, "structure_after_r2SCAN": {"cell_angstrom": [10.5, 10.5, 30.0], "elements": "O Si Si O O Si Si O O Si O O Si O O O O O Si O O O O O O O O O Si O O Si O O O Si Si O O O Si O O O Si O O Si O O Si Si Si O Si O O O O Si O O Si Si Si O Si Si O O O O Hf Hf O Hf Hf O O O Hf Hf O O O O O O O O O O Hf O O O Hf Hf Hf O O O O O O Hf O Hf O O O O O O O O O Hf Hf Hf O O O Hf O O O Hf O O Hf Hf Hf O O Hf O O Hf O O Hf O Hf O O Pm O O Pm Pm Pm Pm O O O Pm O O Pm O O Pm O", "tags": "10001011111010010011000010101010111011110000100001011100011010100010011012111211221212221212222112122111222112121122222121111112121121222211112211111111111111111111", "positions_angstrom": [[10.262, 0.124, 10.161], [2.773, 7.508, 6.358], [5.548, 6.995, 7.162], [3.584, 1.217, 8.103], [2.27, 2.329, 10.201], [3.217, 6.475, 8.868], [10.056, 5.1, 10.918], [3.731, 1.374, 13.036], [3.759, 0.193, 10.618], [4.445, 0.283, 12.108], [7.61, 2.573, 9.569], [2.497, 7.604, 7.957], [3.109, 8.566, 13.663], [8.548, 8.969, 6.2], [0.393, 4.509, 6.936], [4.828, 3.507, 14.04], [6.854, 7.806, 7.674], [10.115, 5.268, 9.299], [3.596, 1.53, 9.697], [2.38, 3.502, 12.636], [9.142, 8.653, 8.77], [6.147, 5.694, 6.4], [2.276, 0.732, 5.97], [8.913, 0.657, 7.737], [0.16, 3.63, 11.182], [10.33, 0.14, 5.592], [0.762, 1.432, 12.229], [8.212, 4.478, 7.644], [10.173, 0.334, 11.779], [4.796, 1.503, 5.82], [8.623, 5.297, 11.583], [2.027, 4.667, 6.89], [2.985, 6.72, 10.414], [8.615, 0.731, 12.098], [4.92, 2.341, 10.102], [0.05, 9.358, 9.19], [6.114, 3.333, 9.692], [4.216, 9.356, 12.785], [7.57, 7.118, 16.314], [2.277, 7.708, 12.58], [6.69, 4.342, 7.101], [7.545, 0.778, 5.476], [4.416, 7.71, 6.206], [2.776, 3.269, 6.48], [7.357, 10.331, 11.496], [5.593, 3.934, 8.243], [2.401, 5.958, 5.922], [9.656, 5.201, 7.752], [9.346, 6.672, 7.141], [7.364, 8.792, 11.837], [8.824, 0.057, 6.205], [1.441, 2.743, 11.546], [1.648, 7.313, 11.165], [0.955, 8.361, 10.126], [1.202, 10.078, 6.298], [2.55, 5.073, 8.378], [4.798, 6.534, 8.522], [0.591, 6.175, 11.515], [6.24, 4.426, 10.817], [6.364, 1.635, 6.233], [10.211, 10.358, 15.12], [6.475, 1.238, 7.816], [0.292, 9.196, 14.159], [3.366, 1.736, 6.587], [7.773, 1.135, 8.799], [0.888, 9.844, 7.888], [3.387, 2.82, 13.734], [8.456, 7.984, 7.466], [6.737, 3.186, 5.988], [6.439, 2.24, 20.402], [7.439, 10.498, 9.873], [1.851, 8.677, 5.704], [6.174, 0.853, 19.035], [4.516, 2.223, 23.989], [6.268, 10.097, 20.768], [9.926, 0.651, 19.033], [9.865, 5.762, 18.618], [2.765, 1.075, 24.413], [4.553, 2.09, 18.653], [9.762, 4.683, 20.687], [2.763, 10.141, 22.886], [6.268, 10.139, 22.884], [1.914, 9.415, 14.378], [4.516, 3.476, 22.407], [6.278, 4.739, 20.712], [6.268, 8.766, 24.354], [9.766, 8.765, 24.365], [8.027, 8.728, 22.402], [0.097, 6.863, 17.085], [2.764, 6.327, 24.414], [4.991, 9.737, 18.512], [4.516, 0.752, 22.598], [9.763, 4.885, 22.89], [8.015, 6.004, 22.594], [6.267, 1.074, 24.412], [8.445, 7.128, 19.245], [7.876, 8.712, 20.243], [4.515, 7.474, 23.986], [4.613, 3.52, 20.147], [1.008, 8.728, 22.402], [8.018, 3.478, 22.405], [0.995, 4.485, 18.61], [2.705, 2.568, 15.185], [0.766, 9.743, 18.47], [1.015, 0.755, 22.597], [2.762, 4.887, 22.892], [4.514, 6.001, 22.599], [0.912, 3.326, 20.195], [10.178, 7.741, 14.417], [6.267, 3.516, 24.36], [0.708, 6.916, 19.665], [8.018, 0.755, 22.594], [9.596, 4.672, 16.664], [9.492, 2.128, 20.319], [1.014, 3.476, 22.41], [2.761, 8.767, 24.354], [6.266, 6.326, 24.412], [8.018, 2.222, 23.987], [6.266, 4.888, 22.889], [7.936, 3.544, 16.496], [4.517, 8.726, 22.402], [5.879, 10.257, 15.838], [3.055, 7.774, 19.571], [4.494, 9.158, 16.599], [6.973, 1.83, 17.467], [2.736, 4.082, 20.742], [6.089, 7.641, 20.201], [8.017, 7.474, 23.985], [6.07, 4.306, 16.588], [9.761, 3.514, 24.364], [9.269, 6.414, 15.622], [1.214, 8.744, 20.142], [1.012, 7.475, 23.986], [1.178, 1.783, 18.968], [9.762, 6.322, 24.414], [9.766, 10.136, 22.887], [9.765, 1.071, 24.415], [1.013, 6.002, 22.598], [4.496, 8.873, 20.297], [7.991, 4.912, 14.751], [3.311, 0.186, 16.576], [8.007, 3.513, 20.366], [2.765, 3.516, 24.365], [1.015, 2.221, 23.992], [7.986, 10.149, 18.714], [4.664, 7.158, 17.202], [2.55, 6.137, 18.205], [8.047, 4.402, 18.56], [2.791, 9.964, 20.818], [6.318, 6.086, 18.574], [6.815, 6.687, 11.244], [7.033, 3.751, 13.086], [4.955, 2.103, 16.239], [4.35, 4.912, 18.81], [3.956, 7.89, 14.848], [7.5, 2.228, 14.955], [1.326, 1.125, 16.52], [9.785, 9.701, 20.683], [6.121, 5.953, 13.056], [8.096, 10.75, 16.025], [10.5, 9.484, 12.57], [6.036, 0.622, 12.054], [5.758, 6.144, 15.24], [9.576, 1.512, 17.226]]}, "notes_on_the_results": {"known_limit": "Where our DFT code holds a lanthanide's 4f shell in the core, it uses pslibrary's PAW files with an added f projector. That projector was set by agreement with VASP, so a repeat in VASP isn't wholly independent. "}, "run_times": ["melt and quench of 2 cells with the learned potential PET-MAD, 64 runs (164 atoms): 2,072 to 5,028 s each on 4 vCPUs (AMD EPYC, Intel Xeon).", "r²SCAN relaxation in our DFT code, 128 runs (164 atoms): 156 to 1,005 s each on 16 vCPUs (AMD EPYC, Intel Xeon).", "HSE06 single point in our DFT code, 4 runs (164 atoms): 430 to 716 s each on 16 vCPUs (AMD EPYC, Intel Xeon)."]}